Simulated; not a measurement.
{"formula": "InOF", "space_group": "Fddd", "property": "relaxed structure and formation energy", "method": {"name": "r²SCAN", "program": "dft", "known_error": "On oxides and halides in our tests, it missed measured formation enthalpies by 0.07 eV per atom and volumes by 1% on average. Its competing phases and elements may have used any of our builds. Put on one zero, their energies agreed within 0.13 meV per atom in nine of ten, but about one magnetic run in fifty ended in another state."}, "notes": ["A learned potential took the relaxation's first steps, and DFT finished it. No distortion of lower symmetry was looked for, except any that an order of spins or orbitals brings, so the crystal may be unstable against one.", "The hull is built from a list of measured and predicted phases of these elements, in the same method. Most of those were relaxed by a learned potential and then loosely by DFT, which in a few left the potential's cell as it was.", "The formation energy is relative to tetragonal In, O₂ molecules and F₂ molecules.", "The gap of an oxide of Zn, Cd, In or tetravalent Sn in r²SCAN is often half the real one."], "structure": {"origin_choice": 2, "cell": {"a": 7.06, "b": 8.392, "c": 10.224}, "sites": [["In", "16f", 0.125, 0.4246, 0.125], ["O", "16g", 0.125, 0.125, 0.4884], ["F", "16c", 0, 0, 0]], "relaxed_in": "r²SCAN", "before_relaxation": {"source": "a measured one from the Crystallography Open Database", "space_group": "Fddd", "origin_choice": 2, "cell": {"a": 7.039, "b": 8.356, "c": 10.186}, "sites": [["In", "16f", 0.125, 0.4242, 0.125], ["O", "16g", 0.125, 0.125, 0.4882], ["F", "16c", 0, 0, 0]]}}, "values": {"formation_energy_eV_per_atom": -2.304, "energy_above_hull_meV_per_atom": 0, "cohesive_energy_eV_per_atom": 4.34, "band_gap_eV": 2.14, "gap_is_direct": true, "least_direct_gap_eV": 2.14, "density_g_per_cm3": 6.57, "volume_Å3_per_atom": 12.62, "magnetic_order": "none", "dimensions_of_bonding": 3, "is_polar": false, "nearest_neighbours_Å": {"In–F": 2.14, "In–O": 2.15}, "neighbours": {"In": "2 F at 2.14 Å and 4 O (2 at 2.15 and 2 at 2.19 Å)", "O": "4 In (2 at 2.15 and 2 at 2.19 Å)", "F": "2 In at 2.14 Å (180° apart)"}, "shortest_distances_of_other_pairs_Å": {"In–In": 3.35}, "lowest_mixture_of_other_formulas": [{"formula": "In2OF4", "space_group": "C2/c", "share_of_atoms": 0.583, "formation_energy_eV_per_atom": -2.588, "structure_is_from": "our own calculations"}, {"formula": "In2O3", "space_group": "Ia-3", "share_of_atoms": 0.417, "formation_energy_eV_per_atom": -1.851, "structure_is_from": "the Materials Project"}], "energy_above_that_mixture_meV_per_atom": -23}, "measured": ["Measured at an unlisted temperature: a = 7.039 Å, b = 8.356 Å and c = 10.186 Å (Vlasse et al., Acta Crystallographica B 29, 627, 1973; COD 2107211). The relaxed volume is 1.1% larger. In the measured cell, the relaxed fractional coordinates put every atom within 0.01 Å of its measured place.", "Measured: density 6.6 g/cm³.", "Measured: volume 12.48 Å³/atom (diffraction)."], "notes_on_the_results": {"notes": ["Through its 4 O and 2 F, In shares edges with 3 In, and corners with 8 In (In–O/F–In 115 to 180°).", "No other structure of this formula was found to lie lower.", "The relaxed crystal is itself among the listed phases, one from the Materials Project, and the Materials Project or the COD lists a sample in its space group.", "No moments survive from a start with parallel spins.", "The band gap is direct, at Γ."]}, "run_times": {"relaxation_and_ground_state": ["r²SCAN single point (12 atoms, 75 k-points, spin-polarised): 10 s on 4 vCPUs (Intel Xeon 6975P-C).", "r²SCAN single point (12 atoms, 288 k-points): 6 s on 16 vCPUs (Intel Xeon).", "r²SCAN relaxation (12 atoms, 75 k-points, 5 steps): 7 s on 4 vCPUs (Intel Xeon 6975P-C).", "r²SCAN single point with band energies, 4 runs (12 atoms, 75 k-points): from 5 s (bands at 6 k-points) to 20 s (bands at 88 k-points) on 4 vCPUs, summing to 37 s.", "Together these used 5.2 vCPU-minutes."]}}